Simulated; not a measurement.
{"formula": "Rb4AgPu3O12", "space_group": "Im-3m", "property": "relaxed structure and formation energy", "method": {"name": "r²SCAN", "program": "dft", "known_error": "On compounds of Pa to Cm in our tests, with or without rVV10, it missed over 50 measured formation enthalpies by 0.07 to 0.08 eV per atom and 147 volumes by 2.2% on average."}, "notes": ["A learned potential took the relaxation's first steps, and DFT finished it. No distortion of lower symmetry was looked for, except any that an order of spins or orbitals brings, so the crystal may be unstable against one.", "The values with spin–orbit coupling rest on a further run, with no atom moved and the spins started along c. All the others leave it out. With Pa to Cm we haven't tested the coupling's effect on the formation energy against measurement, and it can differ much between functionals and between programs.", "The hull is built from a list of measured and predicted phases of these elements, in the same method. Most of those were relaxed by a learned potential and then loosely by DFT, which in a few left the potential's cell as it was.", "In our tests the cohesive energies of 22 transition metals missed by 0.4 eV per atom on average, and a compound carries its elements' errors in proportion.", "In our tests the cohesive energies of Th to Cm missed by up to 1 eV per atom.", "The density takes Pu's mass number as 244.", "A label such as O1 counts that element's sites, in the structure's order.", "The formation energy is relative to bcc Rb, fcc Ag, distorted δ-Pu (not its usual form, antiferromagnetic in r²SCAN, unlike the real metal) and O₂ molecules.", "Our list of phases has no other structure of this formula, so none was compared.", "A partly filled 5f shell has several states in r²SCAN, and a calculation can end in one that is up to 0.1 eV per atom above the lowest, with another gap and another ranking of the magnetic orders.", "The moments on plutonium are the spins alone, without the orbital moment, which opposes the spin and is usually as large or larger. The real moments on plutonium, and their order, may be quite different, or they may vanish.", "Plutonium has no stable isotope, so this crystal is radioactive.", "Whether the band gap is direct is left open, since the calculated cell, of 40 atoms, is nearly 8 copies of a smaller one, whose bands it folds together. r²SCAN puts the filled 5f levels of plutonium too high and the empty ones too low, so the real gap may be much wider than r²SCAN's, as it was by 1.5 to 2 eV in our tests of three dioxides.", "r²SCAN can choose the wrong magnetic order, or give one to a crystal that really has none."], "caution": "Some of these results are doubtful; see the notes after them.", "values": {"formation_energy_eV_per_atom": -2.326, "energy_above_hull_meV_per_atom": 0, "cohesive_energy_eV_per_atom": 4.81, "band_gap_eV": 0.62, "density_g_per_cm3": 7.08, "volume_Å3_per_atom": 16.11, "magnetic_order": "antiferromagnetic", "kind_of_order_is_decided_in_this_method": true, "net_moment_μB_per_formula_unit": 0.0, "formation_energy_with_spin_orbit_eV_per_atom": -2.399, "band_gap_with_spin_orbit_eV": 0.73, "dimensions_of_bonding": 3, "is_polar": false, "nearest_neighbours_Å": {"Pu–O": 1.86, "Ag–O": 2.46, "Rb–O": 3.05}, "neighbours": {"Rb": "12 O (6 at 3.05 and 6 at 3.07 Å) [RbO₁₂ cuboctahedron]", "Ag": "6 O at 2.46 Å [AgO₆ octahedron]", "Pu": "6 O (2 at 1.86 and 4 at 2.16 Å, the nearest two 180° apart) [PuO₆ octahedron, uneven bonds]", "O1": "2 Pu at 2.16 Å (180° apart) and 4 Rb at 3.05 Å", "O2": "1 Pu at 1.86 Å, 1 Ag at 2.46 Å and 4 Rb at 3.07 Å"}, "shortest_distances_of_other_pairs_Å": {"Rb–Ag": 3.74, "Rb–Pu": 3.74}, "lowest_mixture_of_other_formulas": [{"formula": "Rb2Pu2O7", "space_group": "P-1", "share_of_atoms": 0.55, "formation_energy_eV_per_atom": -2.613, "structure_is_by_analogy": true}, {"formula": "Rb2PuO4", "space_group": "I4/mmm", "share_of_atoms": 0.35, "formation_energy_eV_per_atom": -2.46, "structure_is_from": "the Materials Project"}, {"formula": "AgO", "space_group": "P2_1/c", "share_of_atoms": 0.1, "formation_energy_eV_per_atom": -0.156, "structure_is_from": "the Materials Project"}], "energy_above_that_mixture_meV_per_atom": -12}, "structure": {"cell": {"a": 8.637}, "sites": [["Rb", "8c", 0.25, 0.25, 0.25], ["Ag", "2a", 0, 0, 0], ["Pu", "6b", 0, 0.5, 0.5], ["O", "12d", 0.25, 0, 0.5], ["O", "12e", 0.2847, 0, 0]], "relaxed_in": "r²SCAN", "before_relaxation": {"source": "a calculated one from the Alexandria database", "space_group": "Im-3m", "cell": {"a": 8.717}, "sites": [["Rb", "8c", 0.25, 0.25, 0.25], ["Ag", "2a", 0, 0, 0], ["Pu", "6b", 0, 0.5, 0.5], ["O", "12d", 0.25, 0, 0.5], ["O", "12e", 0.2836, 0, 0]]}}, "notes_on_the_results": {"notes": ["Through its 6 O, Ag shares corners with 6 Pu. Through its 6 O, Pu shares corners with 2 Ag and 4 Pu (Pu–O–Pu 180°). That count leaves out Rb.", "In its magnetic order, a distortion strains the crystal by up to 0.3% and shifts atoms by up to 0.08 Å, which is averaged out in the structure that is given. Before that averaging, 1/3 of Pu has 6 O (2 at 1.88 and 4 at 2.08 Å) and 2/3 has 6 O (2 at 1.85, 2 at 2.15 and 2 at 2.24 Å).", "Spin–orbit coupling changes the gap by at most a third, and on average narrows the direct gaps by under a third of the least one, so the bands are taken not to be inverted by it. Its band edges weren't searched for again with spin–orbit coupling, so its gap with that may be too wide."]}, "run_times": {"relaxation_and_ground_state": ["The learned potential PET-OMat, first guess at the structure, which DFT may not use (20 atoms): 7 s on 4 vCPUs (Intel Xeon).", "r²SCAN single point, 12 runs (20 atoms): from 27 s (3×3×3 k-mesh, spin-polarised) to 94 s (4×4×4 k-mesh, spin-polarised, light settings) on 4 vCPUs (Intel Xeon), summing to 13 min.", "r²SCAN single point, 23 runs (spin-polarised): from 13 s (20 atoms, 4×4×4 k-mesh, light settings) to 15 min (40 atoms, 64 k-points, light settings) on 16 vCPUs, summing to 61 min.", "r²SCAN relaxation, 7 runs (spin-polarised): from 72 s (20 atoms, 5×5×5 k-mesh, 5 steps) to 21 min (40 atoms, 128 k-points, 4 steps) on 16 vCPUs, summing to 57 min.", "r²SCAN single point with band energies, 3 runs (40 atoms, spin-polarised): from 2.7 min (18 k-points, bands at 11 k-points) to 15 min (128 k-points, bands at 82 k-points) on 16 vCPUs, summing to 22 min.", "r²SCAN+SOC single point with band energies (40 atoms, 18 k-points, bands at 11 k-points): 30 min on 16 vCPUs (Intel Xeon).", "Together these used 46 vCPU-hours."]}}